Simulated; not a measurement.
{"formula": "La2GaAs", "space_group": "Cmcm", "property": "plasma frequency and Fermi velocity", "method": {"name": "r²SCAN+rVV10", "program": "The DFT code and BoltzTraP2 26.3.1", "known_error": "In our tests on 28 metals, its plasma frequencies missed the measured ones by 13% in the median and were mostly too high, most of all in the magnets Fe and FeSn, at 1.7 and 2.6 times the measured."}, "notes": ["BoltzTraP2 interpolated the bands from 396 irreducible k-points. The sums over the Fermi surface are at 300 K, without spin–orbit coupling. The plasma frequency is Drude's, unscreened. All electrons are taken to have one mean free path λ, which isn't calculated. Correlations that make electrons heavier are left out."], "structure": {"cell": {"a": 4.446, "b": 24.621, "c": 4.284}, "sites": [["La", "4c", 0, 0.0659, 0.25], ["La", "4c", 0, 0.3117, 0.25], ["Ga", "4c", 0, 0.4681, 0.25], ["As", "4c", 0, 0.1886, 0.25]], "relaxed_in": "r²SCAN+rVV10", "starting_structure": "a calculated one from the Alexandria database"}, "values": {"plasma_frequency_eV": 2.14, "rms_fermi_velocity_1e5_m_per_s": 3.19, "resistivity_times_mean_free_path_1e-16_ohm_m2": 36.8, "lowest_plasma_frequency_eV": 0.65, "highest_plasma_frequency_eV": 2.72, "resistivity_times_mean_free_path_along_best_axis_1e-16_ohm_m2": 24.7, "resistivity_times_mean_free_path_along_worst_axis_1e-16_ohm_m2": 304}, "ground_state": {"method": "r²SCAN+rVV10", "program": "dft", "energy_above_hull_meV_per_atom": 24, "magnetic_order": "none"}, "notes_on_the_results": {"notes": ["The plasma frequency is 2.72 eV along c, 2.43 along a and 0.65 along b, with a root mean square of 2.14. On their own k-mesh, these sums have 0.51 states per eV and atom at the Fermi level.", "The resistivity times λ is 24.7 × 10⁻¹⁶ Ω m² along c, 26.5 along a and 304 along b, with a harmonic mean of 36.8."]}, "run_times": {"this_property": ["r²SCAN+rVV10 single point with band energies, 5 runs (8 atoms, 243 k-points): from 9 s (bands at 75 k-points) to 23 s (bands at 320 k-points) on 16 vCPUs (AMD EPYC), summing to 79 s.", "BoltzTraP2, band interpolation and Boltzmann transport, 3 runs (8 atoms, 5 bands): from 3 s (75 irreducible k-points) to 4 s (396 irreducible k-points) on 4 vCPUs (AMD EPYC), summing to 10 s.", "Together these used 22 vCPU-minutes."]}}